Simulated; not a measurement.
{"series": "recombinative desorption, as the cover of the other sites changes (reaction: Cl* + H* → HCl(g); crystal: Si; face: (001)-2×1; at neighbouring atoms of two dimers in one row (Si–Cl and Ge–H))", "what_changes": "the cover of the other sites", "about": "These values are gathered from the members' own records, and the series may have further members that aren't given here. A pair of members is compared in the methods that have both. The methods disagree on it if two put it in opposite orders, each by more than any stated margin, and it's otherwise too close to tell if one is within that margin. Signs are counted likewise. A percentage is null where the mean size is within the margin. Agreement between methods doesn't show that they're right.", "quantities": [{"quantity": "the reaction energy, in eV", "methods_and_checks": [{"for": ["H"], "about": "Plane-wave PAW DFT on slabs in the DFT code, with no zero-point terms. A learned potential proposed the structures, r²SCAN+rVV10 converged them, and any other method is a single point on those. This sort of step missed our check against measurements. Against 6 measured barriers to the desorption of H₂ from Si, Ge and diamond, and of HCl and HBr from Ge, with zero-point terms added and the lowest of our mechanisms for each, r²SCAN+rVV10 was off by 0.33 eV on average (15% of their mean size), and too high in 4. On the same structures the error was 0.34 eV (15%) in HSE06-D3(BJ), 0.43 eV (19%) in rev-vdW-DF2, 0.49 eV (21%) in RPBE. Of 8 differences over 0.3 eV between those cases, r²SCAN+rVV10 had the right sign in 8, and was off by 0.63 eV (39%) on average. Most of the references rest on desorption peaks with an assumed prefactor, and are uncertain by about 15%. The largest misses, on diamond, are each for one mechanism. RPBE has no dispersion term, so can put a state that dispersion binds, as it does a large adsorbed molecule, far too high. The methods' agreement is therefore also counted without it. A value “on a cluster” is a hybrid's on the slab, corrected to the named method on a cluster that is cut from it, and so isn't independent of that hybrid's."}, {"for": ["none"], "about": "Plane-wave PAW DFT on slabs in the DFT code, with no zero-point terms. A learned potential proposed the structures, r²SCAN+rVV10 converged them, and any other method is a single point on those. This sort of step missed our check against measurements. Against 6 measured barriers to the desorption of H₂ from Si, Ge and diamond, and of HCl and HBr from Ge, with zero-point terms added and the lowest of our mechanisms for each, r²SCAN+rVV10 was off by 0.33 eV on average (15% of their mean size), and too high in 4. On the same structures the error was 0.34 eV (15%) in HSE06-D3(BJ), 0.43 eV (19%) in rev-vdW-DF2, 0.49 eV (21%) in RPBE. Of 8 differences over 0.3 eV between those cases, r²SCAN+rVV10 had the right sign in 8, and was off by 0.63 eV (39%) on average. Most of the references rest on desorption peaks with an assumed prefactor, and are uncertain by about 15%. The largest misses, on diamond, are each for one mechanism. RPBE has no dispersion term, so can put a state that dispersion binds, as it does a large adsorbed molecule, far too high. The methods' agreement is therefore also counted without it."}], "members": [{"member": "H", "note": "Its own record lists a doubt.", "r²SCAN+rVV10": 2.86, "HSE06-D3(BJ)": 2.87, "rev-vdW-DF2": 2.74, "RPBE": 2.4}, {"member": "none", "r²SCAN+rVV10": 2.35, "HSE06-D3(BJ)": 2.24, "rev-vdW-DF2": 1.85, "RPBE": 1.51}], "agreement": {"margin": 0.03, "all methods but RPBE": {"on_each_member's_sign": {"agree": 2, "disagree": 0}, "on_each_pair's_order": {"agree": 1, "disagree": 0}}, "all methods": {"on_each_member's_sign": {"agree": 2, "disagree": 0}, "on_each_pair's_order": {"agree": 1, "disagree": 0}}, "HSE06-D3(BJ) against r²SCAN+rVV10": {"on_each_member's_sign": {"agree": 2, "disagree": 0}, "on_each_pair's_order": {"agree": 1, "disagree": 0}, "mean_difference": -0.05, "mean_absolute_difference_as_percent_of_the_mean_size": 2.3, "mean_absolute_difference_in_changes_between_members_as_percent_of_their_mean_size": 23.5}, "rev-vdW-DF2 against r²SCAN+rVV10": {"on_each_member's_sign": {"agree": 2, "disagree": 0}, "on_each_pair's_order": {"agree": 1, "disagree": 0}, "mean_difference": -0.31, "mean_absolute_difference_as_percent_of_the_mean_size": 11.9, "mean_absolute_difference_in_changes_between_members_as_percent_of_their_mean_size": 74.5}, "RPBE against r²SCAN+rVV10": {"on_each_member's_sign": {"agree": 2, "disagree": 0}, "on_each_pair's_order": {"agree": 1, "disagree": 0}, "mean_difference": -0.65, "mean_absolute_difference_as_percent_of_the_mean_size": 25.0, "mean_absolute_difference_in_changes_between_members_as_percent_of_their_mean_size": 74.5}}}]}